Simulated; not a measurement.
{"formula": "Ga2O3", "space_group": "R-3c", "property": "surface energy and band edges", "of": {"face": "(1 0 -1 1)", "termination": "O, with Ga at 0.37 Å beneath it as cut"}, "method": {"name": "r²SCAN on a slab, with HSE06 for the band edges that are marked so", "program": "dft", "known_error": "In our tests on ten faces, ionisation energies were on average 0.4 eV off in HSE06 and 0.8 in r²SCAN, and up to 1.1 and 1.7 too low (MgO), and seven faces' affinities 0.3 and 0.4 eV off on average, and up to 0.9 and 1.2; the surface energy is untested."}, "notes": ["The band edges are the crystal's own, and leave out the face's states in the gap.", "The cut breaks 25.6 Ga–O (1.93 to 2.07 Å) bonds per nm², for the two new faces together.", "The slab is bare and stoichiometric. A learned potential (PET-OMat) chose its cut and starting positions, from which r²SCAN relaxed it, with its middle held. A reconstruction may have been missed.", "The remaining notes are on the crystal's structure and ground state.", "The measured crystal that matches it was made under high pressure, and may be only metastable at normal pressure.", "A real form can lie above another if it is made at high pressure or temperature. DFT can also misrank two forms, as r²SCAN puts rutile above anatase, and hcp Co above bcc.", "The gap in r²SCAN is typically 20 to 30% too narrow, by our tests."], "caution": "Some of these results are doubtful; see the notes after them.", "structure": {"cell": {"a": 4.984, "c": 13.443}, "sites": [["Ga", "12c", 0, 0, 0.1446], ["O", "18e", 0.3036, 0, 0.25]], "relaxed_in": "r²SCAN", "starting_structure": "a measured one from the Crystallography Open Database", "slab": {"atoms": 50, "thickness_A": 20.5, "surface_cell": {"a": 4.98, "b": 5.33, "gamma": 117.9}}}, "values": {"surface_energy_J_per_m2": 1.65, "ionisation_energy_eV": 8.35, "electron_affinity_eV": 4.8, "ionisation_energy_hse06_eV": 9.11, "electron_affinity_hse06_eV": 4.48, "gap_at_face_eV": 2.61, "filled_surface_states_above_valence_top_eV": 0.84, "empty_surface_states_below_conduction_bottom_eV": 0.1, "tensile_surface_stress_averaged_over_directions_N_per_m": 0.9, "outer_atoms_move_out_from_slab_middle_A": {"O": 0.14}}, "measured": ["Measured on Ga2O3 (C2/m): electron affinity 4 eV (approximate).", "Measured on Ga2O3 (β): electron affinity 4 eV (bulk).", "Measured on Ga2O3 (C2/m): electron affinity 4 eV."], "ground_state": {"method": "r²SCAN", "program": "dft", "energy_above_hull_meV_per_atom": 18, "magnetic_order": "none"}, "notes_on_the_results": {"notes": ["The surface stress isn't converged with thickness: a thinner slab gives 0.6 N/m.", "The remaining notes are on the crystal's structure and ground state.", "The crystal lies 18 meV per atom above another structure of this formula, a measured one (COD 2004987) in space group C2/m."]}, "run_times": {"this_property": ["The learned potential PET-OMat, first guess at the structure, which DFT may not use (10 atoms): 6 s on 4 vCPUs (AMD EPYC).", "The learned potential PET-OMat, screening and relaxations of candidate slabs, 3 runs (at most 128 atoms): from 45 s (1 face) to 7.6 min (13 faces) on 16 vCPUs, summing to 9.6 min.", "r²SCAN relaxation in a fixed cell, 6 runs (16 k-points, cell with vacuum): from 20 s (30 atoms, 4 steps) to 1.9 min (50 atoms, 8 steps) on 16 vCPUs, summing to 5.5 min.", "r²SCAN single point, 8 runs: from 5 s (10 atoms, 120 k-points) to 50 s (30 atoms, 20 k-points, cell with vacuum) on 4 vCPUs, summing to 2.1 min.", "r²SCAN single point, 4 runs (cell with vacuum): from 10 s (30 atoms, 20 k-points) to 20 s (50 atoms, 20 k-points) on 16 vCPUs (AMD EPYC), summing to 60 s.", "r²SCAN single point with band energies, 3 runs (50 atoms, cell with vacuum): from 19 s (25 k-points, bands at 14 k-points) to 56 s (20 k-points, bands at 38 k-points) on 16 vCPUs (AMD EPYC), summing to 1.7 min.", "r²SCAN single point with band energies, 2 runs (10 atoms, bands at 1 k-point): 2 s (108 k-points) and 3 s (4×4×4 k-mesh) on 4 vCPUs.", "HSE06 single point with band energies (10 atoms, 4×4×4 k-mesh, bands at 1 k-point): 8 s on 16 vCPUs (AMD EPYC).", "HSE06 single point, 3 runs (30 atoms, 9 k-points, cell with vacuum): 31 s to 2.3 min each on 16 vCPUs (AMD EPYC), summing to 4.5 min.", "Together these used 6.1 vCPU-hours.", "These runs were for 3 cuts of its faces together."]}}